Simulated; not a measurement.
{"formula": "BaPtSnSi2", "space_group": "I4mm", "property": "relaxed structure and formation energy", "method": {"name": "r²SCAN", "program": "dft", "known_error": "On alloys and other crystals with few anions or none in our tests, it missed measured formation enthalpies by 0.05 eV per atom and volumes by 1.5% on average. Its competing phases and elements may have used any of our builds. Put on one zero, their energies agreed within 0.13 meV per atom in nine of ten, but about one magnetic run in fifty ended in another state."}, "notes": ["A learned potential took the relaxation's first steps, and DFT finished it. No distortion of lower symmetry was looked for, except any that an order of spins or orbitals brings, so the crystal may be unstable against one.", "The values with spin–orbit coupling rest on a further run, with no atom moved. All the others leave it out.", "The hull is built from a list of measured and predicted phases of these elements, in the same method. Most of those were relaxed by a learned potential and then loosely by DFT, which in a few left the potential's cell as it was.", "In our tests the cohesive energies of 22 transition metals missed by 0.4 eV per atom on average, and a compound carries its elements' errors in proportion.", "The states at the Fermi level are averaged over about 0.1 eV.", "The formation energy is relative to bcc Ba, fcc Pt, grey Sn and diamond Si.", "Our list of phases has no other structure of this formula, so none was compared.", "r²SCAN puts grey tin, the reference for Sn, about 0.1 eV per atom too far below white tin, the metal (against the real difference in Mehl et al., arXiv:2010.07168). So a metal's formation energy can be about 0.1 eV too high for each Sn atom, as our fit to measured intermetallics also finds, with a wide scatter. That changes its energy above the hull only where elemental Sn is a competing phase."], "values": {"formation_energy_eV_per_atom": -0.631, "energy_above_hull_meV_per_atom": 95, "cohesive_energy_eV_per_atom": 4.69, "band_gap_eV": 0.0, "states_at_fermi_level_per_eV_per_atom": 0.35, "unenhanced_sommerfeld_coefficient_mJ_per_K2_per_mol_of_atoms": 0.83, "density_g_per_cm3": 7.57, "volume_Å3_per_atom": 22.27, "magnetic_order": "none", "formation_energy_with_spin_orbit_eV_per_atom": -0.625, "band_gap_with_spin_orbit_eV": 0.0, "states_at_fermi_level_with_spin_orbit_per_eV_per_atom": 0.35, "dimensions_of_bonding": 3, "is_polar": true, "nearest_neighbours_Å": {"Pt–Si": 2.47, "Pt–Sn": 2.79, "Ba–Sn": 3.43}, "neighbours": {"Ba": "4 Sn at 3.43 Å, 8 Si (4 at 3.46 and 4 at 3.53 Å) and 5 Pt (1 at 3.58 and 4 at 3.66 Å)", "Pt": "4 Si at 2.47 Å, 1 Sn at 2.79 Å and 5 Ba (1 at 3.58 and 4 at 3.66 Å)", "Sn": "1 Pt at 2.79 Å, 4 Si at 2.79 Å and 4 Ba at 3.43 Å", "Si": "2 Pt at 2.47 Å (137° apart), 2 Sn at 2.79 Å, 4 Si at 3.25 Å and 4 Ba (2 at 3.46 and 2 at 3.53 Å)"}, "lowest_mixture_of_other_formulas": [{"formula": "BaPt2Si2", "space_group": "C2/c", "share_of_atoms": 0.5, "formation_energy_eV_per_atom": -1.036, "structure_is_by_analogy": true}, {"formula": "BaSn2", "space_group": "P-3m1", "share_of_atoms": 0.3, "formation_energy_eV_per_atom": -0.696, "structure_is_from": "the Materials Project"}, {"formula": "Si", "share_of_atoms": 0.2}], "energy_above_that_mixture_meV_per_atom": 95}, "structure": {"cell": {"a": 4.598, "c": 10.534}, "sites": [["Ba", "2a", 0, 0, 0], ["Pt", "2a", 0, 0, 0.3395], ["Sn", "2a", 0, 0, 0.6042], ["Si", "4b", 0, 0.5, 0.2541]], "relaxed_in": "r²SCAN", "before_relaxation": {"source": "a calculated one from the Open Quantum Materials Database", "space_group": "I4mm", "cell": {"a": 4.629, "c": 10.566}, "sites": [["Ba", "2a", 0, 0, 0], ["Pt", "2a", 0, 0, 0.3406], ["Sn", "2a", 0, 0, 0.6061], ["Si", "4b", 0, 0.5, 0.2553]]}}, "notes_on_the_results": {"notes": ["No moments survive from a start with parallel spins."]}, "run_times": {"relaxation_and_ground_state": ["The learned potential PET-MAD, first guess at the structure, which DFT may not use (5 atoms): 12 s on 4 vCPUs (AMD EPYC).", "r²SCAN single point, 4 runs (5 atoms): from 7 s (288 k-points, light settings) to 15 s (864 k-points) on 4 vCPUs (AMD EPYC), summing to 41 s.", "r²SCAN relaxation (5 atoms, 400 k-points, 5 steps): 18 s on 4 vCPUs (AMD EPYC).", "r²SCAN single point with band energies (5 atoms, 400 k-points, bands at 199 k-points): 18 s on 4 vCPUs (AMD EPYC).", "r²SCAN single point with density of states (5 atoms, 243 k-points, 1,944-point k-mesh for the density of states): 11 s on 4 vCPUs (AMD EPYC).", "r²SCAN+SOC single point with density of states (5 atoms, 243 k-points, 1,944-point k-mesh for the density of states): 21 s on 16 vCPUs (AMD EPYC).", "Together these used 12 vCPU-minutes."]}}